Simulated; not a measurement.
{"formula": "La2PtZn3Ge4", "space_group": "P-4m2", "property": "plasma frequency and Fermi velocity", "method": {"name": "r²SCAN", "program": "The DFT code and BoltzTraP2 26.3.1", "known_error": "In our tests on 28 metals, its plasma frequencies missed the measured ones by 13% in the median and were mostly too high, most of all in the magnets Fe and FeSn, at 1.7 and 2.6 times the measured."}, "notes": ["BoltzTraP2 interpolated the bands from 1672 irreducible k-points. The sums over the Fermi surface are at 300 K, without spin–orbit coupling. The plasma frequency is Drude's, unscreened. All electrons are taken to have one mean free path λ, which isn't calculated. Correlations that make electrons heavier are left out."], "structure": {"cell": {"a": 4.356, "c": 10.318}, "sites": [["La", "2g", 0, 0.5, 0.2454], ["Pt", "1a", 0, 0, 0], ["Zn", "1b", 0.5, 0.5, 0], ["Zn", "2g", 0, 0.5, 0.6313], ["Ge", "1c", 0.5, 0.5, 0.5], ["Ge", "1d", 0, 0, 0.5], ["Ge", "2g", 0, 0.5, 0.8691]], "relaxed_in": "r²SCAN", "starting_structure": "a calculated one from the Alexandria database"}, "values": {"plasma_frequency_eV": 3.92, "rms_fermi_velocity_1e5_m_per_s": 6.01, "resistivity_times_mean_free_path_1e-16_ohm_m2": 22.2, "lowest_plasma_frequency_eV": 2.05, "highest_plasma_frequency_eV": 4.58, "resistivity_times_mean_free_path_along_best_axis_1e-16_ohm_m2": 17.1, "resistivity_times_mean_free_path_along_worst_axis_1e-16_ohm_m2": 54.7}, "ground_state": {"method": "r²SCAN", "program": "dft", "energy_above_hull_meV_per_atom": 49, "magnetic_order": "none"}, "notes_on_the_results": {"notes": ["The plasma frequency is 4.58 eV in the ab plane and 2.05 along c, with a root mean square of 3.92. On their own k-mesh, these sums have 0.32 states per eV and atom at the Fermi level.", "The resistivity times λ is 17.1 × 10⁻¹⁶ Ω m² in the ab plane and 54.7 along c, with a harmonic mean of 22.2."]}, "run_times": {"this_property": ["r²SCAN single point with band energies (10 atoms, 256 k-points, bands at 50 k-points): 29 s on 4 vCPUs (AMD EPYC).", "r²SCAN single point with band energies, 8 runs (10 atoms, 256 k-points): from 11 s (bands at 115 k-points) to 73 s (bands at 1,672 k-points) on 16 vCPUs (AMD EPYC), summing to 4.0 min.", "BoltzTraP2, band interpolation and Boltzmann transport, 5 runs (10 atoms, 5 bands): from 5 s (50 irreducible k-points) to 30 s (1,672 irreducible k-points) on 4 vCPUs, summing to 61 s.", "Together these used 71 vCPU-minutes."]}}